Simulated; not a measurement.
{"formula": "C16H18ClNO3", "space_group": "P-1", "property": "relaxed structure and formation energy", "method": {"name": "r²SCAN+rVV10", "program": "dft", "known_error": "On molecular and organic crystals with hydrogen in our tests, none with a Hubbard U, it put 14 formation energies 0.1 eV per atom below their measured enthalpies, and made volumes 5% too small, on average. Its competing phases and elements may have used any of our builds. Put on one zero, their energies agreed within 0.13 meV per atom in nine of ten, but about one magnetic run in fifty ended in another state."}, "notes": ["The hull is built from a list of measured and predicted phases of these elements, in the same method. Most of those were relaxed by a learned potential and then loosely by DFT, which in a few left the potential's cell as it was.", "The formation energy leaves out zero-point energy, which matters with so much hydrogen, and in our tests those of compounds rich in N–H bonds lay 0.06 to 0.19 eV per atom below their measured enthalpies.", "The cohesive energy is relative to free atoms, and not to free molecules.", "An organic compound can lie far above the hull and still keep, since its bonds change only over high barriers.", "The groups are judged by their atoms' distances, and leave out bonds to metals.", "A label such as C1 counts that element's sites, in the structure's order.", "The formation energy is relative to graphite, H₂ molecules, O₂ molecules, N₂ molecules and Cl₂ molecules.", "Our list of phases has no other structure of this formula, so none was compared."], "caution": "Some of these results are doubtful; see the notes after them.", "structure": {"cell": {"a": 4.806, "b": 8.511, "c": 18.234, "alpha": 87.01, "beta": 87.04, "gamma": 81.01}, "sites": [["C", "2i", -0.0002, 0.2587, 0.3182], ["C", "2i", 0.0058, 0.0517, 0.1045], ["C", "2i", 0.0593, 0.1869, 0.6202], ["C", "2i", 0.1725, 0.2702, 0.2574], ["C", "2i", 0.1932, 0.9657, 0.8399], ["C", "2i", 0.1933, 0.6802, 0.9174], ["C", "2i", 0.2421, 0.6311, 0.6593], ["C", "2i", 0.2768, 0.5734, 0.3887], ["C", "2i", 0.2977, 0.1076, 0.5716], ["C", "2i", 0.344, 0.4917, 0.7008], ["C", "2i", 0.3719, 0.4341, 0.4304], ["C", "2i", 0.39, 0.6646, 0.5931], ["C", "2i", 0.3973, 0.8358, 0.822], ["C", "2i", 0.3973, 0.6917, 0.8622], ["C", "2i", 0.3978, 0.1414, 0.2417], ["C", "2i", 0.4187, 0.6101, 0.3225], ["H", "2i", 0.0485, 0.1523, 0.3537], ["H", "2i", 0.11, 0.885, 0.3702], ["H", "2i", 0.0779, 0.3384, 0.8724], ["H", "2i", 0.1336, 0.2116, 0.6734], ["H", "2i", 0.1541, 0.207, 0.0263], ["H", "2i", 0.1439, 0.3758, 0.2211], ["H", "2i", 0.1734, 0.9575, 0.088], ["H", "2i", 0.1897, 0.0787, 0.8097], ["H", "2i", 0.1816, 0.5718, 0.9504], ["H", "2i", 0.2382, 0.6671, 0.1305], ["H", "2i", 0.222, 0.079, 0.5191], ["H", "2i", 0.2318, 0.4613, 0.7514], ["H", "2i", 0.2562, 0.4092, 0.4812], ["H", "2i", 0.3118, 0.7702, 0.5599], ["H", "2i", 0.3468, 0.7171, 0.2898], ["H", "2i", 0.4, -0.0007, 0.5995], ["H", "2i", 0.4553, 0.1863, 0.5605], ["H", "2i", 0.4479, 0.4124, 0.1485], ["O", "2i", 0.0493, 0.6653, 0.4177], ["O", "2i", 0.0821, 0.6299, 0.1588], ["O", "2i", 0.4335, 0.0126, 0.277], ["N", "2i", -0.0014, 0.8066, 0.9318], ["Cl", "2i", 0.4245, 0.2612, 0.9449]], "relaxed_in": "r²SCAN+rVV10", "before_relaxation": {"source": "a measured one from the Crystallography Open Database", "space_group": "P-1", "cell": {"a": 4.885, "b": 8.665, "c": 18.618, "alpha": 86.98, "beta": 85.55, "gamma": 80.15}, "sites": [["C", "2i", 0.0007, 0.2607, 0.3156], ["C", "2i", 0.0086, 0.0577, 0.1025], ["C", "2i", 0.0619, 0.1883, 0.6204], ["C", "2i", 0.1713, 0.2708, 0.2564], ["C", "2i", 0.1846, 0.9587, 0.8422], ["C", "2i", 0.1986, 0.6796, 0.9185], ["C", "2i", 0.2451, 0.6292, 0.6609], ["C", "2i", 0.2775, 0.5755, 0.388], ["C", "2i", 0.2991, 0.1087, 0.5722], ["C", "2i", 0.3459, 0.4935, 0.701], ["C", "2i", 0.3721, 0.4392, 0.4286], ["C", "2i", 0.3919, 0.6593, 0.5956], ["C", "2i", 0.3931, 0.8322, 0.8236], ["C", "2i", 0.3954, 0.6908, 0.8635], ["C", "2i", 0.4023, 0.1448, 0.2399], ["C", "2i", 0.418, 0.6081, 0.3227], ["H", "2i", 0.0458, 0.1701, 0.3462], ["H", "2i", 0.0825, 0.879, 0.3701], ["H", "2i", 0.106, 0.33, 0.877], ["H", "2i", 0.1285, 0.2111, 0.6669], ["H", "2i", 0.1287, 0.2073, 0.0318], ["H", "2i", 0.1416, 0.361, 0.2249], ["H", "2i", 0.1487, 0.9716, 0.0895], ["H", "2i", 0.1782, 0.0564, 0.8162], ["H", "2i", 0.2016, 0.5842, 0.9462], ["H", "2i", 0.206, 0.658, 0.124], ["H", "2i", 0.2294, 0.0862, 0.5266], ["H", "2i", 0.2503, 0.4704, 0.7457], ["H", "2i", 0.2738, 0.415, 0.4726], ["H", "2i", 0.3265, 0.7506, 0.5672], ["H", "2i", 0.3524, 0.6996, 0.2945], ["H", "2i", 0.3841, 0.0104, 0.5959], ["H", "2i", 0.4387, 0.1774, 0.5627], ["H", "2i", 0.4659, 0.3972, 0.1477], ["O", "2i", 0.0487, 0.6682, 0.4178], ["O", "2i", 0.0786, 0.6253, 0.1534], ["O", "2i", 0.4389, 0.0192, 0.2741], ["N", "2i", 0.0005, 0.8031, 0.9335], ["Cl", "2i", 0.4249, 0.257, 0.9452]]}}, "values": {"formation_energy_eV_per_atom": -0.227, "energy_above_hull_meV_per_atom": 194, "cohesive_energy_eV_per_atom": 4.84, "band_gap_eV": 1.36, "gap_is_direct": false, "least_direct_gap_eV": 1.64, "density_g_per_cm3": 1.39, "volume_Å3_per_atom": 9.42, "magnetic_order": "none", "covalent_groups_of_non_metals_per_formula_unit": {"C16H16NO2": 1, "H2O": 1}, "dimensions_of_bonding": 0, "is_polar": false, "nearest_neighbours_Å": {"H–O": 0.97, "H–N": 1.05, "C–H": 1.08, "C–O": 1.23, "C–C": 1.36, "H–Cl": 2.01}, "neighbours": {"C1, C4, C5, C10, C11, C12, C14 and C16": "1 H at 1.08 to 1.09 Å and 2 C at 1.36 to 1.44 Å (C–C–C 119 to 128°)", "C2 and C6": "1 H at 1.08 to 1.09 Å, 1 N at 1.34 Å and 1 C at 1.38 Å (N–C–C 119 to 120°)", "C3": "2 H at 1.09 Å (108° apart), 1 O at 1.44 Å and 1 C at 1.51 Å (O–C–C 106°)", "C7 and C13": "3 C at 1.40 to 1.51 Å", "C8 and C15": "1 O at 1.23 to 1.34 Å and 2 C at 1.40 to 1.51 Å", "C9": "3 H at 1.09 Å and 1 C at 1.51 Å", "H1, H2, H4, H6, H7, H8, H9, H11, H12, H13, H14, H15, H16, H17 and H18": "1 C at 1.08 to 1.09 Å", "H3 and H10": "1 O at 0.97 to 0.98 Å, facing 1 Cl at 2.18 to 2.21 Å (O–H···Cl 173 to 178°)", "H5": "1 N at 1.05 Å, facing 1 Cl at 2.01 Å (N–H···Cl 173°)", "O1": "2 C at 1.34 and 1.44 Å (119° apart)", "O2": "2 H at 0.97 and 0.98 Å (104° apart)", "O3": "1 C at 1.23 Å", "N": "1 H at 1.05 Å and 2 C at 1.34 Å (C–N–C 123°)", "Cl": "1 H at 2.01 Å"}, "lowest_mixture_of_other_formulas": [{"formula": "C", "share_of_atoms": 0.359}, {"formula": "CH4", "space_group": "I-43m", "share_of_atoms": 0.256, "formation_energy_eV_per_atom": -0.258, "structure_is_from": "the Materials Project"}, {"formula": "H2O", "space_group": "R-3", "share_of_atoms": 0.231, "formation_energy_eV_per_atom": -1.067, "structure_is_from": "the Materials Project"}, {"formula": "NH4Cl", "space_group": "P-43m", "share_of_atoms": 0.154, "formation_energy_eV_per_atom": -0.706, "structure_is_from": "the Materials Project"}], "energy_above_that_mixture_meV_per_atom": 194}, "measured": ["Measured at 123 K: a = 4.885 Å, b = 8.665 Å, c = 18.618 Å, α = 86.98°, β = 85.55° and γ = 80.15° (Yamada et al., CrystEngComm, 2015; COD 7219210). The relaxed volume is 5.0% smaller. In the measured cell, the relaxed fractional coordinates put every atom but H within 0.12 Å of its measured place, and every H within 0.24 Å. A measured place of H is often rough, above all where it was found with X-rays, which hardly see H and put it too near the atom that it is bonded to."], "notes_on_the_results": {"notes": ["DFT reaches this structure both by itself and after a learned potential has taken the relaxation's first steps. No distortion of lower symmetry was looked for, except any that an order of spins or orbitals brings, so the crystal may be unstable against one.", "The strongest bonds, judged by their lengths, form separate C₁₆H₁₆O₂N and H₂O groups and single Cl atoms, and the shortest contact between those is H–Cl at 2.01 Å. Between atoms other than H it is N–Cl at 3.05 Å.", "No moments survive from a start with parallel spins.", "The band gap is indirect, from the zone-boundary point k = (0.5, 0.5, 0.5) to the zone-boundary point k = (0, 0.5, 0). The least direct gap lies at the zone-boundary point k = (0.5, 0.5, 0). Here k is in the reciprocal axes of the conventional cell.", "In our tests on crystals of molecules, so narrow a gap in r²SCAN+rVV10 was typically 25 to 40% narrower than HSE06's, which may itself be too narrow."]}, "run_times": {"relaxation_and_ground_state": ["The learned potential PET-MAD, first guess at the structure, which DFT may not use (78 atoms): 71 s on 4 vCPUs (AMD EPYC).", "r²SCAN+rVV10 single point, 2 runs (78 atoms, 18 k-points, spin-polarised): 36 to 40 s each on 16 vCPUs (Intel Xeon).", "r²SCAN+rVV10 relaxation, 4 runs (78 atoms): from 23 s (18 k-points, 2 steps) to 72 s (12 k-points, 11 steps) on 16 vCPUs (Intel Xeon), summing to 3.2 min.", "r²SCAN+rVV10 single point with band energies, 2 runs (78 atoms, 18 k-points): 39 s (bands at 30 k-points) and 43 s (bands at 73 k-points) on 16 vCPUs (Intel Xeon).", "Together these used 98 vCPU-minutes."]}}